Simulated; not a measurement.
{"formula": "CaRh6Sb4", "space_group": "P-6m2", "property": "Mössbauer parameters", "of": {"nucleus": "121Sb"}, "method": {"name": "r²SCAN", "program": "dft", "known_error": "In our tests its isomer shifts missed 16 measured ones by 0.5 mm/s on average, and its quadrupole couplings missed 83 measured ones of various elements, three of them Sb's, by 10% in the median."}, "notes": ["The parameters are for atoms at rest. Velocities are for the γ ray of 37.13 keV. The coupling is eQVzz, for the ground level's tabulated quadrupole moment Q of −543 mb (Stone, IAEA, INDC(NDS)-0833, 2021). A site's number counts its element's sites in the structure's order.", "The isomer shift is against InSb, from the density at the nucleus by a straight line that is fitted to the measured shifts of 16 sites. In our tests that line put InSb itself at +0.47 mm/s, and not at zero. How well it ranks similar crystals hasn't been tested.", "Spin–orbit coupling is left out, which can move the gradients at and beside Sb. In our tests it moved some heavy elements' by next to nothing, and Bi's in Bi₂Se₃ by over half.", "Where the asymmetry is near 1, the signs and Vzz's axis say little."], "structure": {"cell": {"a": 7.601, "c": 3.982}, "sites": [["Ca", "1a", 0, 0, 0], ["Rh", "3j", 0.5356, 0.4644, 0], ["Rh", "3k", 0.2019, 0.7981, 0.5], ["Sb", "1c", "1/3", "2/3", 0], ["Sb", "3k", 0.8111, 0.1889, 0.5]], "relaxed_in": "r²SCAN", "starting_structure": "a calculated one, made by putting other elements into a structure from the Materials Project or the Crystallography Open Database and relaxing it with the learned potential PET-OMat"}, "values": {"sites": {"Sb1": {"isomer_shift_mm_per_s": 2.76, "quadrupole_coupling_mm_per_s": 1.8, "Vzz_1e21_V_per_m2": -4.1, "asymmetry": 0, "Vzz_axis": "along c"}, "Sb2": {"isomer_shift_mm_per_s": 1.84, "quadrupole_coupling_mm_per_s": 5.07, "Vzz_1e21_V_per_m2": -11.6, "asymmetry": 0.86, "Vzz_axis": "at right angles to c"}}, "mean_isomer_shift_mm_per_s": 2.07}, "ground_state": {"method": "r²SCAN", "program": "dft", "energy_above_hull_meV_per_atom": 0, "magnetic_order": "none"}, "notes_on_the_results": {"notes": ["By Löwdin's projections, Sb1's valence shell holds 1.50 s and 3.26 p electrons, of which the p orbital along the axis of Vzz holds 1.10 electrons, and the two across it 1.08 each on average; Sb2's valence shell holds 1.52 s and 3.35 p electrons, of which the p orbital along the axis of Vzz holds 1.15 electrons, and the two across it 1.10 each on average. These counts move charge from anions to cations, so they compare only between sites with like neighbours, and to about 0.03 electron. In our tests an imbalance of under 0.2 electron followed the gradient poorly. In a few test crystals an s electron was worth about −19 mm/s of shift, and a p electron +1."]}, "run_times": {"this_property": ["r²SCAN single point with electric field gradients (11 atoms, 1,296 k-points): 19 s on 16 vCPUs (AMD EPYC).", "r²SCAN single point with electric field gradients (11 atoms, 637 k-points): 27 s on 4 vCPUs (AMD EPYC).", "r²SCAN single point (11 atoms, 637 k-points): 39 s on 4 vCPUs (AMD EPYC).", "Together these used 9.5 vCPU-minutes."]}}